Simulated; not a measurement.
{"step": "W(CH3)6* → W(CH2)(CH3)5* + H*", "covered_by": "Cl*, 8 in the cell, or 6.4 a nm²", "face": "tetragonal WSi₂(112)", "about": "Part of a network of reactions for the thermal atomic layer deposition of WSi2 on itself. The slab was cut from the crystal at rev-vdW-DF2's lattice (a = 3.226, c = 7.858 Å), and is 8.4 Å thick, with its lowest 57% of atoms held and Si outermost. In rev-vdW-DF2 it had the lowest surface energy of 19 endings of 9 low-index faces that aren't polar, each in its smallest cell, at chemical potentials midway between those of the film's equilibria with its two neighbouring solids. In rev-vdW-DF2's tests of this slab with Cl, CO and an adatom, a finer k-mesh than the energies' moved an energy of adsorption by up to 0.005 eV (0.3%), a wider cell (where the site was the same) by 0.04 eV (2.4%), and more held layers by 0.09 eV (5.5%), where the percentages are of those energies' mean size. Its outer atoms shift off their symmetric places, in patterns that lie within 0.02 eV a cell of one another. The film is taken to be this form of the crystal, though it may grow in another, or be amorphous.", "method": "Plane-wave PAW DFT in our DFT code. rev-vdW-DF2 made the structures and vibrations, from starts that learned potentials proposed, and r²SCAN+rVV10, optB88-vdW and RPBE are single points on those structures. optB88-vdW is close kin to rev-vdW-DF2, so their agreement shows little. RPBE has no dispersion, so it binds large fragments too weakly, to the slab and to each other. A star marks what is adsorbed. Energies are electronic, with no zero-point energy unless they say so. PET-MAD ran with D3 dispersion. The slab is W24Si60, with its lowest 48 atoms held, in a cell of 1.24 nm² by 27.5 Å, with a dipole correction. Its k-mesh is 2×2 shifted for structures and 3×3 for energies, which are extrapolated from a Gaussian smearing of 0.2 eV. Each energy had a search for lower electronic states. rev-vdW-DF2's also tested for a magnet, and the other methods have spin only where it found one. In a bond or a structure the slab's atoms are marked (s) and the layer's (l), and z is from the slab's highest atom under the layer alone. Atoms count as bonded within 1.22 times the sum of their covalent radii plus 0.1 Å, and hollows of different stacking aren't told apart. Wavenumbers are with the slab held still, so by the reduced mass the stretch of a bond to one of its atoms is too low, by up to about half where that atom is much the lighter. The layer is held still too, so the stretch of a heavy atom's bond to one of its light atoms can be several times too low. The layer's copies are spectators, and whatever the equation names is added to them. Every structure has that same count, which stay whole on the slab but are arranged anew, and its energy is taken against the layer alone, as its own search arranged it, which needn't be the lowest way. What is added can squeeze the spectators into the rest of a small cell, which can cost more than on a wide face at this coverage. Only a metal atom that is added, bare or in a complex, may bond to spectators, and not if one of its ligands is their like. Any other bond to one counts as another species, and so as another step. Whether such a layer would form, or last at a process's temperature, isn't tested here. Each reactant and product is at its lowest found, in a cell of its own with the whole layer. But W(CH3)6* was sought by landing the free molecule, so a lower form may lie behind a barrier. A path may pass through such a form, and the values still count from the given one.", "the_layer_alone_in_rev-vdW-DF2": {"copies_by_their_bonds": {"Cl to 1 Si": 6, "Cl to 1 Si and 1 W": 2}, "it_rebuilds_the_face": "It moves atoms of the slab by up to about 1.3 Å."}, "search": "The learned potential PET-MAD began 18 scans and 40 guesses with the bonds half made, tried tops in 112 further arrangements of the spectators, and refined the lowest. DFT tried 1 of its lowest paths, and a lower one may exist. Moves between sites, of the spectators too, are taken to be faster than the step.", "known_errors": ["Against 15 barriers of small molecules on Ru, Rh, Ir and NiAl, derived from measurements (three are those of functionals that match molecular beams, one of them RPBE), the mean absolute error was 0.41 eV (46% of the mean size) in rev-vdW-DF2, 0.50 (55%) in r²SCAN+rVV10, 0.35 (39%) in optB88-vdW and 0.16 (18%) in RPBE. On average rev-vdW-DF2 put the 7 from the gas 0.56 eV (77%) too low, the 5 splittings on the surface 0.29 eV (31%) too low and the 3 recombinations 0.28 eV (22%) too high. In rev-vdW-DF2, 29 differences between them of over 0.2 eV (0.87 on average) were 58% off, and 86% had the right sign. So rev-vdW-DF2 missed our pass mark (0.2 eV and 25%, with differences under 50% off and 85% right in sign). RPBE met it. Trends between faces are barely tested. No measured case had a halogen, a precursor or a large ligand, or was on Mo or a silicide.", "In all 26 whole reactions that were checked against tabulated enthalpies (of metal halides, carbonyls and RuO₄), all four methods put the way from the gaseous precursor to the film too far uphill, by a mean 1.6 to 1.9 eV a molecule (47% to 57% of the mean size). Their spread doesn't show this error, and how it's shared among the steps is unknown.", "That check is of clean faces. Among spectators only two values were checked, water's binding among O on Ru and CO's barrier to burning among O on Rh (with 0.44 of a layer, against the measured 0.5), and the mean absolute error was 0.18 eV (20% of the mean size) in rev-vdW-DF2, 0.33 (37%) in r²SCAN+rVV10, 0.18 (21%) in optB88-vdW and 0.27 (30%) in RPBE. These are too few for a pass.", "A lower arrangement may exist. A fragment that is no step's reactant has seldom had such a start.", "It found one for 1 of the 2 that had none.", "In 14 random cases with no spin in the narrower cells, VASP's r²SCAN+rVV10 gave the saddles' heights over their two ends within 0.008 eV of this program's on average (1.0% of their mean size), and 0.04 eV at worst."], "outcome": "On the lowest proposed path DFT couldn't converge this step's saddle, so the barrier is only an estimate, which may be too high or too low. The top is no stationary point: DFT relaxed it with its reacting coordinates held where PET-MAD's path was highest, and with springs on any other bond within the adsorbate that was about to part. ", "in_rev-vdW-DF2": {"apart": {"W(CH3)6*": "it lies clear of the slab"}, "at_the_top": {"bonds_to_the_slab_Å": {"W1–Si(s)": [3.0], "C14–Si(s)": [1.95], "H15–Si(s)": [1.73], "C18–Si(s)": [1.97]}, "own_bonds_Å": {"W1–C2": 2.11, "W1–C6": 2.1, "W1–C10": 2.14, "W1–C14": 2.22, "W1–C18": 2.56, "W1–H21": 2.13, "W1–C22": 2.14}, "bader_charge_e": -0.8, "bader_charges_e": {"W1": 1.89, "C2": -0.36, "C6": -0.4, "C10": -0.34, "C14": -0.97, "C18": -0.72, "C22": -0.32}, "work_function_eV": {"the_layer_alone": 5.46, "with_it": 4.53}, "moment_of_the_cell_μB": 0.4, "wavenumbers_cm-1": "1130i 36 50 63 76 97 122 147 163 180 202 222 237 252 262 272 284 332 363 384 451 455 465 508 518 521 541 549 574 648 664 682 692 712 714 723 733 750 763 780 1021 1168 1174 1177 1190 1207 1273 1315 1326 1346 1363 1367 1374 1382 1399 1402 1414 1420 2850 2891 2912 2917 2918 2920 2927 2961 2978 2985 2998 3005 3014 3031 3034 3043 3048", "to_the_nearest_spectators_Å": ["H4–Cl(l) 2.53", "H11–Cl(l) 2.55", "H17–Cl(l) 2.66"]}}, "notes": ["The clean face's top is no saddle.", "In RPBE the reactant lies above the free molecule at this structure, so barriers and rates from that state mean little there."], "doubts": ["Some of these results are doubtful; see the notes after them."], "notes_on_the_results": {"doubts": ["W(CH3)6*, with the layer, moves an atom of the slab by about 1.35 Å, so it doesn't simply lie on the face as that was cut.", "In rev-vdW-DF2 1 of 4 starts of W(CH3)6* didn't stay as they were. The lowest of those became W(CH3)4* + 2 CH3*, 0.73 eV below the given state, which may be short-lived.", "The top, with the layer, moves an atom of the slab by about 1.79 Å, so it doesn't simply lie on the face as that was cut."]}, "run_times": ["a search for a fragment's layers with the learned potential PET-MAD (102 atoms): 2,910 s on 16 vCPUs (AMD EPYC).", "anneals by molecular dynamics, and relaxations with a learned potential, and not DFT (92 atoms): 104 s on one shared H100.", "relaxations with a learned potential, and not DFT (92 atoms): 2 s on one shared H100.", "rev-vdW-DF2 relaxation of a slab in our DFT code, 5 runs (92 atoms): 60 to 80 s each on 16 vCPUs (AMD EPYC).", "rev-vdW-DF2 single point on a slab in our DFT code, with a search for lower electronic states, 3 runs (92 atoms): 41 to 503 s each on 16 vCPUs (AMD EPYC, Intel Xeon).", "a search for a fragment's poses with the learned potential PET-MAD (109 atoms): 964 s on 16 vCPUs (AMD EPYC).", "a search for a step's saddles with the learned potential PET-MAD, 2 runs (109 to 117 atoms): 2,135 to 3,078 s each on 16 vCPUs (AMD EPYC).", "a search for a fragment's poses among spectators with the learned potential PET-MAD (117 atoms): 1,968 s on 16 vCPUs (AMD EPYC).", "rev-vdW-DF2 search for a saddle and its ends in our DFT code, with the learned potential PET-MAD choosing the steps (117 atoms): 1,781 s on 16 vCPUs (Intel Xeon).", "r²SCAN+rVV10 single point on a slab in our DFT code, with a search for lower electronic states (92 atoms): 210 s on 16 vCPUs (Intel Xeon).", "optB88-vdW single point on a slab in our DFT code, with a search for lower electronic states (92 atoms): 55 s on 16 vCPUs (Intel Xeon).", "RPBE single point on a slab in our DFT code, with a search for lower electronic states (92 atoms): 40 s on 16 vCPUs (Intel Xeon).", "rev-vdW-DF2 single point on a slab in our DFT code, with a search for lower electronic states (117 atoms): 248 s on 32 vCPUs (Intel Xeon).", "r²SCAN+rVV10 single point on a slab in our DFT code, with a search for lower electronic states (117 atoms): 567 s on 32 vCPUs (Intel Xeon).", "optB88-vdW single point on a slab in our DFT code, with a search for lower electronic states (117 atoms): 179 s on 32 vCPUs (Intel Xeon).", "RPBE single point on a slab in our DFT code, with a search for lower electronic states (117 atoms): 174 s on 32 vCPUs (Intel Xeon).", "rev-vdW-DF2 force constants of an adsorbate by finite differences in our DFT code, 5 runs (117 atoms): 650 to 1,383 s each on 16 vCPUs (AMD EPYC, Intel Xeon)."]}